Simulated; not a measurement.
{"formula": "BaBi2SnS6", "space_group": "R3", "property": "orbital make-up of the electronic states", "method": {"name": "r²SCAN+rVV10, with Löwdin's projections of the states", "program": "our DFT code", "known_error": "In our tests on 61 crystals, our DFT code and VASP agreed within 0.05 eV on a centre and 1 point on a share nine times in ten, but another choice of orbitals often changes a share by 10 to 60% of itself, and typically moves a centre by 0.1 eV, or by 0.3 for an early metal's d and 0.7 for a metal's p."}, "notes": ["Our DFT code projects the states on free atoms' orbitals, made orthogonal by Löwdin's method, and our own script averages over energy, so counts and shares are approximate.", "A shell's centre is the mean energy of the middle 80% of its filled states, over all its element's atoms, and its marks are the means around their 10% and 90% points. Its count includes its share of the bonds, so a formally empty shell has one too.", "Energies are from the valence-band top, and states are counted down to −17 eV. A shell may have gaps between its marks, so its centre is a mean and needn't be a level. Weight in a distant band can pull a mark far out, and the centre too.", "The shares of the highest filled and the lowest empty state are means over any states that are degenerate with them. Those within 0.3 eV can differ, since a flatter band nearby can outweigh that state.", "The rest of the states lies in shells that aren't named, such as most elements' outer s, or in no orbital, as between the atoms. Most metals' empty p shells aren't projected on, so their neighbours' counts and shares take in part of that weight.", "The empty d shell of Ba is projected on for the shares, and not for the counts.", "The d shell of Ba is wide enough to take in part of the neighbours' states, so its weight in the filled states can be too high.", "These states are calculated without spin–orbit coupling, which would split Ba 5p, Bi 6p and Sn 5p.", "The remaining notes are on the crystal's structure and ground state.", "Without spin–orbit coupling, the gap in r²SCAN+rVV10 of a compound of Pb, Bi or Po can be far wider than the real one, as it is in PbTe and Bi₂Te₃.", "With spin–orbit coupling a gap in r²SCAN+rVV10 is usually too narrow, so it needn't be nearer the real one than the gap without."], "structure": {"cell": {"a": 7.082, "c": 18.831}, "sites": [["Ba", "3a", 0, 0, 0], ["Bi", "3a", 0, 0, 0.2113], ["Bi", "3a", 0, 0, 0.7272], ["Sn", "3a", 0, 0, 0.5274], ["S", "9b", 0.0311, 0.3449, 0.1231], ["S", "9b", 0.0894, 0.7219, 0.2843]], "relaxed_in": "r²SCAN+rVV10", "starting_structure": "a calculated one from the Alexandria database"}, "values": {"filled_shells": {"Ba 5p": {"electrons_per_atom": 6.0, "centre_eV": -12.45, "lower_mark_eV": -13.3, "upper_mark_eV": -11.6}, "Bi 6s": {"electrons_per_atom": 1.9, "centre_eV": -10.16, "lower_mark_eV": -13.7, "upper_mark_eV": -2.9}, "Bi 6p": {"electrons_per_atom": 2.2, "centre_eV": null, "lower_mark_eV": null, "upper_mark_eV": -2.0}, "Sn 5s": {"electrons_per_atom": 1.2, "centre_eV": -8.16, "lower_mark_eV": -13.7, "upper_mark_eV": -6.2}, "Sn 5p": {"electrons_per_atom": 1.9, "centre_eV": null, "lower_mark_eV": null, "upper_mark_eV": -2.7}, "S 3p": {"electrons_per_atom": 4.8, "centre_eV": -2.28, "lower_mark_eV": -5.1, "upper_mark_eV": -0.8}}, "shares_within_0.3_eV_of_the_valence_band_top_percent": {"S 3p": 76, "Bi 6s": 16, "Ba 5d": 3, "Bi 6p": 2, "the rest": 3}, "shares_within_0.3_eV_of_the_conduction_band_bottom_percent": {"S 3p": 41, "Sn 5s": 26, "Bi 6p": 15, "Ba 5d": 6, "Sn 5p": 1, "the rest": 10}, "shares_of_the_highest_filled_state_percent": {"S 3p": 77, "Bi 6s": 17, "Ba 5d": 2, "Bi 6p": 1, "the rest": 3}, "shares_of_the_lowest_empty_state_percent": {"S 3p": 38, "Sn 5s": 23, "Bi 6p": 20, "Ba 5d": 6, "Sn 5p": 1, "the rest": 11}}, "ground_state": {"method": "r²SCAN+rVV10", "program": "our DFT code", "energy_above_hull_meV_per_atom": 112, "magnetic_order": "none"}, "notes_on_the_results": {"notes": ["Part of Bi 6p lies far down, among the s bands, which pull its lower mark down to −12.3 eV, and can pull its centre too, which comes out at −4.52 eV, so neither is given as a value.", "Part of Sn 5p lies far down, among the s bands, which pull its lower mark down to −13.2 eV, and can pull its centre too, which comes out at −6.28 eV, so neither is given as a value.", "Ba 5p nowhere holds most of the states, so it has no band of its own."]}, "run_times": {"this_property": ["Our DFT code, r²SCAN+rVV10 single point with density of states, 2 runs (10 atoms, 5×5×5 k-mesh, 10×10×10 k-mesh for the density of states): 34 to 43 s each on 16 vCPUs (AMD EPYC).", "Of these, the runs added for the analysis of the shells (methods run: r²SCAN+rVV10) used 11 vCPU-minutes.", "Of these, the runs added for the analysis of the band edges (methods run: r²SCAN+rVV10) used 9.1 vCPU-minutes.", "A calculation may also rest on runs that weren't added for it."]}}